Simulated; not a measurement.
{"defect": "a vacancy of N", "passivant": "S", "place": "1.4 Å into the GaN from interface 1, the Ga face, (0001), of GaN under Si₃N₄", "stack": "Si₃N₄ on the polar faces of GaN", "series": ["the passivants of one N vacancy (at N133, a vacancy of N) in a stack of Si₃N₄ on the polar faces of GaN, by the passivant", "S, at the vacancy that N133 leaves in a stack of Si₃N₄ on the polar faces of Al₀.₂₅Ga₀.₇₅N, and in stacks of the same bonding, by the channel's share of Al"], "model": "The clean cell has 292 atoms and is 11.5 × 11.5 Å in the plane. It repeats 12 Å of GaN and 11 Å of amorphous Si₃N₄, with no vacuum. In the plane the GaN has r²SCAN's lattice constant (a = 3.184 Å). The film is one small network of about 3.0 g/cm³, which stands in for the glass. 10% of its atoms are H, which its band edges and permittivity leave out. Interface 1 has 13 Ga–N bonds to the film. Interface 2 has seven N–Si bonds to the film, with three threefold N atoms left unbonded to it. Both faces' bonding was chosen by counting electrons, to fill every bond and to offset the crystal's polarisation. In r²SCAN the highest filled level, which lies mostly on N in the film, is 0.4 eV over the channel's valence edge. The cell has one twofold N atom, five fourfold N atoms and one fivefold Si atom. The cell is one of 48 networks that were annealed by switching bonds under a model of springs, with 21 H atoms on chosen sorts of site. The learned potential PET-MAD relaxed the lowest, and r²SCAN chose among eight for a low energy, a clean gap, a small field in the channel and a usual density. The cell was aged until 47 anneals and pushes with PET-MAD proposed nothing that r²SCAN put 0.01 eV lower. r²SCAN then relaxed its atoms and its period. A real interface has many local structures, and this is only one.", "method": "Plane-wave PAW DFT in our DFT code, with waves that fade out about a cutoff of 510 eV and end at 561, the one k-point (¼, ¼, ¼) and 0.01 eV of Gaussian smearing. The meta-GGA r²SCAN and the screened hybrid HSE06 each relaxed all the atoms, at a fixed lattice. The learned potential PET-MAD, which knows no charge, relaxed 86 starts of the bare defect and 52 with the passivant, and proposed their forms. Rough neutral single points, and then the relaxed states' orbitals, suggested which charges could be stable with the Fermi level between about 0.0 and 4.8 eV on HSE06's scale below. No charge past ±4 was tried, nor past ±2 in a cell that differs from the clean one only by an O atom or an added H. r²SCAN relaxed the likeliest forms, and any that were built by rule, with the charge +3, +2, +1, 0, −1, −2, −3 or −4 when bare and +1 or 0 with the passivant. In each charge that the bare defect or the passivated one held, it also relaxed any new form among the lowest two that another learned potential found from those forms and 32 or more distortions. For the bare and the passivated defect that search had two rounds, whose starts and forms are counted together, repeats included. The second had more and other distortions, and handed up to twice as many forms to r²SCAN. HSE06 relaxed the lowest of them, and further starts. Each charge's lowest state was then solved again with a free spin and a search for lower electronic states. A charge counts only if it stays at the defect, and its periodic images are removed by this study's own solution of Komsa and Pasquarello's model for layered dielectrics. The single points are only of the charges that HSE06 holds. So small a cell can't show a shallow level. A layer's band edges are calculated apart, in the same functional on a k-mesh, and lined up by the potential at its inner atoms. They are the bulk material's, and lack a thin layer's confinement, though a monolayer's are those of the lone sheet. A crystal's have r²SCAN's shift from spin–orbit coupling, which nothing else has, and a glass's lie in the tails of its bands. No energy has vibrations or temperature.", "known_errors": "Against 10 measured activation energies of H₂'s reaction with dangling bonds and of the H's loss, with zero-point terms, HSE06 was 0.35 eV off on average (16% of their size). That missed our marks, but beat predicting no change between like cases. The others' mean misses were: HISS 0.36 eV (17%), r²SCAN 0.39 eV (18%). At the Si and Ge of a channel, its barriers counted from H₂ in the gas were on average 0.33 eV too low (21%), and its energies to free an H atom 0.48 eV too high (18%). Some of the measured barriers count from H₂ dissolved in the oxide, which could move that first error by 0.1 eV (6%) either way. Those are all in Si, SiGe, SiC or SiO₂, and no other material's, passivant's or step's energy was checked. r²SCAN's anharmonic X–H stretches were on average 2.6% from 12 measured ones, some of them on free surfaces. That failed our check, as it did no better between like cases than predicting no change. Against 10 measured levels of dangling bonds at Si and SiC under SiO₂, HSE06 was 0.58 eV off on average (28% of the gap). That failed our check, as it did no better between like cases than predicting no change. On Si its +1/0 levels were on average 0.31 eV too low (28%), and its 0/−1 levels 0.13 eV too high (12%). On SiC those of a C adatom over a second-layer C, which may not be the measured centre, were 2.01 eV too high (62%). On the hollow site, which was tried afterwards, its +1/0 level was 0.43 eV too low (13%), and its 0/−1 level 0.92 eV too high (28%). Against 46 measured levels of main-group defects in bulk crystals, placed in the middle of such stacks' channels, HSE06 gave a value for 43, and was 0.13 eV off on average (7% of the gap). That missed our marks, but beat predicting no change between like cases. Against 24 measured levels of transition metals placed likewise, HSE06 was 0.18 eV off on average (13% of the gap). That passed our check. Against 9 measured levels in insulators, which are less surely assigned, HSE06 gave a value for 7, and was 0.54 eV off on average (8% of the insulator's calculated gap), mostly too low. That missed our marks, but beat predicting no change between like cases. Against 36 measured valence offsets at insulators, HSE06 was 0.73 eV off on average (36% of their size), mostly too low. That missed our marks, but beat predicting no change between like cases. HSE06's isotropic hyperfine couplings were a median of 22% from 9 measured ones. That missed our marks, but beat predicting no change between like cases. This stack's HSE06 barrier for holes from amorphous Si₃N₄ into GaN, at its (0001) face, is 0.10 eV (23%) over the median of 4 laboratories' measurements, which span 1.6 eV. This stack's HSE06 barrier for holes from GaN into amorphous Si₃N₄, at its (000-1) face, is 0.51 eV (11% of the latter layer's calculated gap) under the median of 2 laboratories' measurements. At the nitride's K centre (a dangling bond on Si with three N behind it), HSE06 had the neutral's spin on that Si, as measured, at 6 of 6 sites, and the measured negative U at 2 of 6 sites (with no value at 1). The mean of its two levels was 1.22 eV too low (27% of the gap). This is no independent check. A 4×4 k-mesh moved r²SCAN's formation energies of seven defects by up to 0.03 eV (about 1%) in a stack on Si that is 12 Å wide, and a Si vacancy's by 0.18 eV (about 5%) in one of 11 Å. The search for forms had one round unless the method says two, and it can miss a lower one, above all in a glass. After one round, a harder search put some charge over 0.1 eV lower in r²SCAN in 18 of 70 random defects, by 0.55 eV on average (19% of those formation energies) and up to 1.3. After two, a third round did so in 8 of 50 others, by 0.47 eV on average (23% of those formation energies) and up to 1.0. A state with fewer than two unpaired electrons had our DFT code's light search for lower electronic states, and its standard one lowered none of 180 such states. In 139 defects, VASP's r²SCAN levels on the same structures differed by 0.02 eV on average (0.8% of the first layer's HSE06 gap). In 73 cases drawn at random, a wider search from another seed found a passivated form over 0.1 eV lower in r²SCAN for 21, by up to 3.44 eV (74% of its binding energy). In 69 cases, VASP's r²SCAN binding energy on the same structures differed by 0.03 eV on average (0.5%).", "notes": ["In HSE06 the valence band of amorphous Si₃N₄ reaches into the gap of GaN, to 0.54 eV, so a level or a Fermi level under that lies in that band.", "With the passivant: At a level outside the gap of GaN, one of the two charges would in time give its carrier to those bands. It stays at the defect here, since this thin cell's gap is wider or its own atoms hold it."], "conventions": "Edges, levels and orbitals count from each functional's own valence edge of GaN, where that layer comes nearest to the bare defect. A built-in field makes that edge vary with depth, which moves any energy that changes the charge. A binding energy is what it takes to remove the passivant, and a reaction energy is negative where passivation gives energy off. A solid element has its r²SCAN structure, a dense k-mesh, and no spin unless it's Cr, Mn, Fe, Co or Ni. An energy at an edge or at mid-gap has the Fermi level there in GaN, and each defect in its lowest held charge. Atoms keep their numbers in the clean stack, added ones follow those, and z runs across the layers. Each near atom is at its periodic image nearest the defect, so a bond may cross the cell's edge. An IAO charge is an atom's charge in our DFT code's intrinsic atomic orbitals.", "band_edges_eV": {"HSE06": {"GaN": {"valence": 0.0, "conduction": 3.21}, "amorphous Si₃N₄": {"valence": 0.54, "conduction": 4.98}}, "HISS": {"GaN": {"valence": 0.0, "conduction": 4.06}, "amorphous Si₃N₄": {"valence": 0.44, "conduction": 5.71}}, "TASK": {"GaN": {"valence": 0.0, "conduction": 3.11}, "amorphous Si₃N₄": {"valence": 0.62, "conduction": 5.13}}, "r²SCAN": {"GaN": {"valence": 0.0, "conduction": 2.36}, "amorphous Si₃N₄": {"valence": 0.6, "conduction": 4.15}}, "G₀W₀ from HSE06, in the bulk crystal, on HSE06's scale, with no like correction to the defect's levels": {"known_error": "G₀W₀'s edges aren't shown to be better than the hybrids'. It has no vertex terms or vibrations, its gap of Si is 1.41 eV, or 26% over the 1.12 measured at room temperature, and a start from r²SCAN made seven crystals' gaps 6 to 15% narrower.", "GaN": {"valence": -0.8, "conduction": 3.11}}}, "binding_energy_eV": {"against a free S atom": {"with both in charge +1": {"HSE06": 4.6, "HISS": 4.94, "r²SCAN": 4.77}, "with both in charge −1": {"HSE06": 3.0, "HISS": 3.46}, "at the valence edge": {"HSE06": 3.71, "HISS": 3.21, "r²SCAN": 4.77}, "at mid-gap": {"HSE06": 4.6, "HISS": 4.94, "r²SCAN": 4.77}, "at the conduction edge": {"HSE06": 4.39, "HISS": 4.09, "r²SCAN": 4.76}}}, "reaction_energy_at_mid-gap_eV": {"exchanging atoms with orthorhombic S₈": {"HSE06": -1.75, "HISS": -2.24, "r²SCAN": -1.82}, "from H₂S, giving off H₂": {"HSE06": -1.33, "HISS": -1.75, "r²SCAN": -1.54}}, "effect on the gap of GaN": {"bare, it has a deep level in the gap; with the passivant, it has the charge +1 across the gap, as a fixed charge or an ionised donor": ["HSE06", "HISS", "TASK", "r²SCAN"]}, "lowest_held_charges_as_the_Fermi_level_rises_through_that_gap": {"bare": {"HSE06": ["+3", "+1", "0", "−1"], "HISS": ["+3", "+1", "0", "−1"], "TASK": ["+1", "0", "−1"], "r²SCAN": ["+1", "0"]}, "passivated": {"HSE06": ["+1"], "HISS": ["+1"], "TASK": ["+1"], "r²SCAN": ["+1"]}}, "charge_transition_levels_eV": {"bare": {"+3/+2, which are never the lowest together in HSE06": {"HSE06": 0.53, "HISS": 0.94, "TASK": 0.04, "r²SCAN": -0.06}, "+3/+1": {"HSE06": 0.44, "HISS": 0.86, "TASK": -0.08, "r²SCAN": -0.1}, "+2/+1, which are never the lowest together in HSE06": {"HSE06": 0.36, "HISS": 0.78, "TASK": -0.2, "r²SCAN": -0.14}, "+1/0": {"HSE06": 3.02, "HISS": 3.54, "TASK": 2.6, "r²SCAN": 2.36}, "0/−1": {"HSE06": 3.2, "HISS": 3.72, "TASK": 2.79, "r²SCAN": 2.62}}, "passivated": {"+1/−1": {"HSE06": 3.91, "HISS": 4.37, "TASK": 3.63}}}, "agreement_of_the_functionals": {"spread_of_the_binding_energy_at_mid-gap": "0.34 eV, or 7% of HSE06's binding energy", "all_give_the_reaction_with_the_elements_one_sign": true}, "bare_at_mid-gap_in_HSE06": [{"charge": "+1", "net_spin_moment_mu_B": 0, "atoms": [{"atom": "Ga118", "bonds_angstrom": {"N102": 1.932, "N101": 1.938, "N104": 1.939}, "bond_angles_degrees": [109.3, 109.6, 111.1], "iao_charge": 0.65, "iao_charge_in_the_clean_stack": 0.85}, {"atom": "Ga147", "bonds_angstrom": {"N238": 1.904, "N131": 1.925, "N134": 1.932}, "bond_angles_degrees": [104.8, 112.1, 114.0], "iao_charge": 0.66, "iao_charge_in_the_clean_stack": 0.84}, {"atom": "Ga146", "bonds_angstrom": {"N243": 1.911, "N128": 1.919, "N130": 1.941}, "bond_angles_degrees": [107.3, 107.9, 117.5], "iao_charge": 0.71, "iao_charge_in_the_clean_stack": 0.86}, {"atom": "Ga149", "bonds_angstrom": {"N253": 1.868, "N135": 1.902, "N123": 1.912}, "bond_angles_degrees": [108.9, 113.0, 116.9], "iao_charge": 0.76, "iao_charge_in_the_clean_stack": 0.84}], "distances_across_the_defect_angstrom": {"Ga118–Ga147": 3.03, "Ga147–Ga146": 3.06, "Ga118–Ga146": 3.09, "Ga118–Ga149": 3.25, "Ga147–Ga149": 3.25, "Ga146–Ga149": 3.33}, "largest_move_of_a_host_atom_angstrom": {"within 5 Å": 0.14, "beyond": 0.04}, "localised_orbitals": [{"eV": -0.24, "spin": "both", "filling": 1.0, "share_on_the_near_atoms": 0.43, "largest_shares": {"Ga118": 0.07, "Ga147": 0.06, "Ga146": 0.06, "N238": 0.04}}, {"eV": 3.4, "spin": "both", "filling": 0.0, "share_on_the_near_atoms": 0.63, "largest_shares": {"Ga149": 0.17, "Ga146": 0.12, "N135": 0.06, "Ga147": 0.05}}, {"eV": 4.0, "spin": "both", "filling": 0.0, "share_on_the_near_atoms": 0.73, "largest_shares": {"Ga147": 0.21, "Ga146": 0.1, "Ga149": 0.09, "Ga118": 0.07}}, {"eV": 4.21, "spin": "both", "filling": 0.0, "share_on_the_near_atoms": 0.61, "largest_shares": {"Ga118": 0.2, "Ga146": 0.09, "Ga147": 0.06, "N104": 0.04}}], "included_correction_for_periodic_images_eV": 0.11}], "passivated_in_HSE06": [{"charge": "+1", "net_spin_moment_mu_B": 0, "atoms": [{"atom": "S293", "bonds_angstrom": {"Ga118": 2.235, "Ga147": 2.242, "Ga146": 2.25, "Ga149": 2.264}, "bond_angles_degrees": [103.7, 107.9, 108.5, 110.9, 111.7, 113.5], "iao_charge": -0.14}], "new_bonds_angstrom": {"Ga118–S293": 2.23, "Ga146–S293": 2.25, "Ga147–S293": 2.24, "Ga149–S293": 2.26}, "largest_move_of_a_host_atom_angstrom": {"within 5 Å": 0.36, "beyond": 0.07}, "included_correction_for_periodic_images_eV": 0.1, "near_atoms_angstrom": {"S293": [0.0, 0.0, 0.0], "Ga118": [-0.03, -0.03, -2.23], "Ga147": [-1.55, 1.39, 0.83], "Ga146": [-0.57, -2.01, 0.84], "Ga149": [2.0, 0.6, 0.87], "N238": [-1.39, 0.88, 2.64], "N104": [1.78, 0.53, -2.51], "N243": [-0.27, -1.64, 2.68], "N102": [-1.4, 1.27, -2.54], "Si198": [0.04, 0.02, 3.18], "N253": [1.66, 0.41, 2.69], "N130": [0.83, -3.08, 0.06], "N123": [3.1, -0.76, 0.07], "N101": [-0.5, -1.86, -2.55], "N134": [-0.95, 3.06, 0.17], "N131": [-3.16, 0.68, 0.09], "N135": [2.23, 2.41, 0.33]}}, {"charge": "−1", "net_spin_moment_mu_B": 0, "atoms": [{"atom": "S293", "bonds_angstrom": {"Ga146": 2.191, "Ga118": 2.201, "Ga147": 2.211, "Ga149": 2.68}, "bond_angles_degrees": [101.9, 103.4, 105.4, 108.8, 115.1, 120.1], "iao_charge": -0.14}, {"atom": "N135", "bonds_angstrom": {"Ga150": 1.832, "Ga120": 1.836, "Ga149": 1.858}, "bond_angles_degrees": [117.2, 117.3, 124.3], "iao_charge": -0.96, "iao_charge_in_the_clean_stack": -0.83}, {"atom": "Ga142", "bonds_angstrom": {"N126": 2.023, "N121": 2.076, "N240": 2.125, "Ga149": 2.383}, "bond_angles_degrees": [91.2, 100.2, 103.6, 108.5, 116.1, 128.9], "iao_charge": 0.51, "iao_charge_in_the_clean_stack": 0.89}], "new_bonds_angstrom": {"Ga118–S293": 2.2, "Ga142–Ga149": 2.38, "Ga146–S293": 2.19, "Ga147–S293": 2.21, "Ga149–S293": 2.68}, "broken_bonds_angstrom": {"N135–Ga142": 2.9}, "largest_move_of_a_host_atom_angstrom": {"within 5 Å": 0.9, "beyond": 0.38}, "localised_orbitals": [{"eV": 2.63, "spin": "both", "filling": 1.0, "share_on_the_near_atoms": 0.49, "largest_shares": {"N135": 0.25, "Ga142": 0.22, "Ga149": 0.14, "N240": 0.06}}], "included_correction_for_periodic_images_eV": 0.12}], "charges_tried_and_not_held_with_the_passivant": {"HSE06": {"0": "an electron lay in the stack's own empty states, wholly or in part"}, "r²SCAN": {"0": "an electron lay in the stack's own empty states, wholly or in part"}}, "run_times": ["r²SCAN relaxation in our DFT code, 33 runs (291 to 292 atoms): 60 to 1,066 s each on 16 vCPUs (AMD EPYC, Intel Xeon).", "search of the defect's forms with the learned potential PET-MAD, 4 runs (291 to 292 atoms): 190 to 465 s each on 16 vCPUs (AMD EPYC, Intel Xeon).", "r²SCAN single point with a search for lower states in our DFT code, 6 runs (291 to 292 atoms): 124 to 235 s each on 16 vCPUs (AMD EPYC).", "r²SCAN rough single points on the proposed forms in our DFT code, 12 runs (291 to 292 atoms): 40 to 180 s each on 16 vCPUs (AMD EPYC, Intel Xeon, Intel Xeon 6975P-C).", "relaxations with a learned potential, and not DFT, 12 runs (291 to 292 atoms): 4 to 13 s each on one shared H100.", "HSE06 relaxation in our DFT code, 4 runs (291 to 292 atoms): 368 to 636 s each on 16 vCPUs (AMD EPYC, Intel Xeon).", "HSE06 single point with a search for lower states in our DFT code (292 atoms): 599 s on 32 vCPUs (AMD EPYC).", "HSE06 relaxation in our DFT code, 2 runs (291 atoms): 644 to 842 s each on 32 vCPUs (Intel Xeon).", "HSE06 relaxation in our DFT code (291 atoms): 27 s on one H200.", "HSE06 single point with a search for lower states in our DFT code, 5 runs (291 atoms): 36 to 47 s each on one H200.", "HISS single point with a search for lower states in our DFT code, 5 runs (291 atoms): 49 to 59 s each on one H200.", "HISS single point with a search for lower states in our DFT code (292 atoms): 620 s on 32 vCPUs (AMD EPYC).", "TASK single point with a search for lower states in our DFT code, 6 runs (291 to 292 atoms): 135 to 681 s each on 16 vCPUs (AMD EPYC, Intel Xeon).", "r²SCAN relaxation in our DFT code, 5 runs (292 atoms): 12 to 19 s each on one H100.", "r²SCAN single point with a search for lower states in our DFT code (292 atoms): 12 s on one H100.", "HSE06 relaxation in our DFT code, 4 runs (292 atoms): 17 to 63 s each on one H100.", "HSE06 single point with a search for lower states in our DFT code, 2 runs (292 atoms): 40 to 42 s each on one H100.", "HISS single point with a search for lower states in our DFT code, 2 runs (292 atoms): 53 to 55 s each on one H100.", "TASK single point with a search for lower states in our DFT code, 2 runs (292 atoms): 13 to 14 s each on one H100."]}